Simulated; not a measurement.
{"property": "core-level binding energies and their shifts (XPS)", "surface": "bare Ir(111)", "species": "What this step leaves on the surface.", "step": "Dissociative adsorption, on bare Ir(111): NH₃ dissociates at a bond to H", "equation": "NH₃ → NH₂* + H*", "notation": "A star marks what is bound to the surface.", "molecules": ["NH₃, ammonia"], "series": ["Core levels after a step on several surfaces: NH₃ dissociates at a bond to H, changing the surface", "Core levels after a step on bare Ir(111): HY dissociates at a bond to H, changing the molecule HY"], "slab": "The slab was cut from the bulk crystal, with 4 atomic layers. The lowest 2 are held at the bulk's places. Here its cell has 64 Ir, N and 3 H in all, on 1.02 nm², which makes 0.98 of the added species per nm².", "definition": "A binding energy is the energy that takes one electron out of that atom's core shell, with the other electrons relaxed and the nuclei held, as in the main line of an X-ray photoelectron spectrum (XPS). It counts from the Fermi level. For a shift from a gas, the clean face's work function is added. A shift is this line less the other, so that a positive one is a higher binding energy. Its initial-state part is the change in the depth of the shell's Kohn–Sham level without a hole, and its final-state part is the rest, which is negative where the hole is better screened. Satellites, multiplets and vibrations are left out.", "method": "Plane-wave PAW DFT in VASP 6.6.1, in r²SCAN, RPBE and PBEsol, all on that one structure, with a cutoff of 450 eV, real-space projectors, Gaussian smearing of 0.15 eV, a shifted 3×3 mesh, and the Coulomb kernel cut off across the vacuum. The PAW files are Ir, N_GW and H. Each energy is the difference of two self-consistent total energies, with and without the hole (ΔSCF). The hole is spherical and has no spin, and the rest of the core is frozen. The runs have no spin. The electron goes to the Fermi level. Our own classical correction, for a charge and its mirror image with the calculated dipole, takes out the repulsion of the hole's periodic images. Charges are Bader's, from critic2, and count the hole's own. They're only a rough guide to a shift, since a hole makes its atom's basin swell, and the border between two atoms of one element moves easily. So a species' gain of Bader electrons overstates what the hole draws from the slab, most of all where its atom is bonded to the surface. A bond here is a distance within about 0.4 Å of the sum of two covalent radii.", "scale": "The calculation gives only differences, so each functional is made to match one measured line of each element, which no shift depends on: N 1s at 405.52 eV in NH3 gas (as given by Jana and Herbert, 2023); Ir 4f7/2 at 60.8 eV from the Fermi level in iridium (as given by the X-Ray Data Booklet).", "known_errors": "Our lab check was on faces of metals, clean and with atoms or small molecules. r²SCAN missed 19 measured shifts of the substrate's own top atoms by 0.07 eV on average, or 20% of their mean size (RPBE by 0.06 eV and PBEsol by 0.06 eV), and by 0.1 at most, and had the right sign in 15 of the 15 of 0.2 eV or more. It missed 34 binding energies by 0.20 eV on average, or 0.05% (RPBE by 0.26 eV and PBEsol by 0.27 eV), and by 0.7 at most. In a change of those from one species or surface to another it missed by 0.29 eV, or 23% of the changes' mean size. That met our own marks. On the molecules by which we chose the PAW files, r²SCAN's shifts differed on average from those of all-electron PySCF, whose whole core relaxes, by 0.04 eV for N (1%; 8 molecules; 0.02 eV in the final-state part alone). No all-electron calculation has tested the frozen core of Ir. In tests on Al, Cu or Ru, a line moved by 0.02 eV on average and 0.07 at most with the holes twice as far apart, at the same coverage (6 holes, in PBEsol); by 0.01 eV on average and 0.02 at most with a finer k-mesh (6 holes, in PBEsol); by 0.04 eV on average and 0.14 at most with a cutoff of 600 eV and exact projectors (6 holes, in r²SCAN). At the top of a tall species the holes' distance moved one by 0.11 eV. No thicker slab of a metal was tested. No shift of a surface species from a free molecule was checked against measurements, and such a one also has the error of the face's vacuum level. The lines are for this coverage, and include the field of the species in the other cells. In three PBEsol tests outside metals, a quarter of the coverage moved a line by 0.14 to 0.37 eV, or 14 to 27% of the species' change to the vacuum level. A line also depends on its structure: bonds 0.02 Å shorter moved one molecule's Hf 4f by 0.22 eV.", "substrate": {"about": "Its own lines are of a hole in a supercell of 64 atoms of the bulk crystal, at the slab's calculated lattice. The scales' crystals have lattices of their own, so even a pure metal's line can differ a little from the one that sets its scale.", "binding_energy_eV": {"Ir 4f7/2": {"r²SCAN": 60.81, "RPBE": 60.81, "PBEsol": 60.81}}, "clean_face's_work_function_eV": {"r²SCAN": 5.56, "RPBE": 5.35, "PBEsol": 5.64}, "work_function_with_the_species_in_r²SCAN_eV": 4.98}, "lines": [{"line": "N 1s", "atom": "N1", "which_is": "N in NH2, bonded to 2 H, and to 2 Ir of the surface", "atoms_like_it_with_itself": 1, "bond_lengths_ang": {"H": [1.01, 1.01], "surface Ir": [2.09, 2.09]}, "height_over_the_clean_face's_outermost_heavy_atom_ang": 1.7, "binding_energy_eV": {"r²SCAN": 398.38, "RPBE": 398.47, "PBEsol": 398.54}, "shifts": [{"from": "free NH3's N bonded to 3 H", "eV": {"r²SCAN": -1.57, "RPBE": -1.7, "PBEsol": -1.34}, "initial-state_part_in_r²SCAN_eV": 3.26, "final-state_part_in_r²SCAN_eV": -4.83}], "in_r²SCAN": {"bader_charge_without_and_with_the_hole_e": [-1.11, -1.2], "species'_gain_of_bader_electrons_with_the_hole": 0.68, "correction_for_the_hole's_images_already_included_eV": -0.01}}, {"line": "Ir 4f7/2", "atom": "Ir2", "which_is": "surface Ir bonded to 9 Ir, and to N of the species", "atoms_like_it_with_itself": 2, "bond_lengths_ang": {"Ir": "2.67 to 2.78", "species N": [2.09]}, "height_over_the_clean_face's_outermost_heavy_atom_ang": 0.1, "binding_energy_eV": {"r²SCAN": 60.63, "RPBE": 60.63, "PBEsol": 60.63}, "shifts": [{"from": "the substrate's own line", "eV": {"r²SCAN": -0.18, "RPBE": -0.18, "PBEsol": -0.18}, "initial-state_part_in_r²SCAN_eV": -0.25, "final-state_part_in_r²SCAN_eV": 0.07}], "in_r²SCAN": {"bader_charge_without_and_with_the_hole_e": [0.14, -0.02], "correction_for_the_hole's_images_already_included_eV": 0.0}}, {"line": "Ir 4f7/2", "atom": "Ir3", "which_is": "surface Ir bonded to H and 9 Ir", "atoms_like_it_with_itself": 1, "bond_lengths_ang": {"H": [1.59], "Ir": "2.71 to 2.74"}, "height_over_the_clean_face's_outermost_heavy_atom_ang": 0.1, "binding_energy_eV": {"r²SCAN": 60.57, "RPBE": 60.57, "PBEsol": 60.54}, "shifts": [{"from": "the substrate's own line", "eV": {"r²SCAN": -0.24, "RPBE": -0.24, "PBEsol": -0.27}, "initial-state_part_in_r²SCAN_eV": -0.42, "final-state_part_in_r²SCAN_eV": 0.18}], "in_r²SCAN": {"bader_charge_without_and_with_the_hole_e": [-0.04, -0.22], "correction_for_the_hole's_images_already_included_eV": 0.0}}], "agreement_of_the_functionals": {"shifts_whose_sign_they_agree_on": 3, "shifts_whose_sign_they_disagree_on": 0, "their_mean_span": "0.13 eV, or 20% of the shifts' mean size"}, "clean_face's_top_atoms'_binding_energies_in_r²SCAN_eV": ["Ir bonded to 9 Ir, 0.0 Å deep: 60.34", "Ir bonded to 12 Ir, 2.2 Å deep: 60.96"], "structure": {"about": "In Å, with z along the outward normal. The atoms with lines are numbered, and the rest of the species and the slab's nearest atoms follow.", "cell_ang": [[10.844, 0.0, 0.0], [-5.422, 9.391, 0.0], [0.0, 0.0, 19.0]], "atoms": ["N1 0.00 0.00 0.00", "Ir2 -0.71 1.13 -1.61", "Ir3 -2.06 3.51 -1.62", "H -0.72 -0.41 0.59", "H 0.72 0.42 0.58", "H -2.07 3.50 -0.03", "Ir 0.63 -1.18 -1.60", "Ir -2.05 1.94 -3.84", "Ir -0.71 5.87 -1.70", "Ir 0.66 3.52 -1.70", "Ir -0.71 -0.40 -3.88", "Ir -3.41 4.29 -3.86", "Ir -0.72 4.29 -3.87", "Ir -3.42 5.88 -1.70", "Ir -3.44 1.15 -1.71", "Ir -4.78 3.51 -1.71", "Ir 0.63 1.94 -3.87", "Ir -2.13 -1.23 -1.73", "Ir 2.07 1.20 -1.74"]}, "run_times": ["the ground state of a slab in VASP, in PBEsol and then RPBE and then r²SCAN (68 atoms): 3,441 s on 16 vCPUs (AMD EPYC).", "a core hole of a slab in VASP, in PBEsol and then RPBE and then r²SCAN, 3 runs (68 atoms): 1,694 to 2,054 s each on 16 vCPUs (AMD EPYC, Intel Xeon)."]}